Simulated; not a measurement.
{"material": "Si/Si₀.₂₅Ge₀.₇₅ on Si₀.₆₈₇₅Ge₀.₃₁₂₅(001)", "family": "junctions of silicon, germanium and tin", "design": {"substrate": "Si0.6875Ge0.3125", "face": "001", "first": "Si", "second": "Si0.25Ge0.75"}, "junction": "Si/Si₀.₂₅Ge₀.₇₅ on Si₀.₆₈₇₅Ge₀.₃₁₂₅(001)", "substrate": "Si0.6875Ge0.3125", "face": "001", "method": "VASP. Each layer is strained to the substrate's lattice and relaxed in r²SCAN+rVV10. Its band edges are HSE06's, plus the shift that spin–orbit coupling gives the valence edge in r²SCAN. A superlattice of the two, relaxed in r²SCAN, lines them up. An alloy's conduction edge is the centre of its lowest unfolded valley. Its valence edge comes from the centre of its cell's three top levels, split again by the standard three-band formula, with its parents' calculated splitting under this strain and the cell's own strength of spin–orbit coupling.", "check_against_measurements": {"summary": "Against 19 measured junctions on (001), the barrier for holes missed by 0.10 eV on average, which passed narrowly. Most were measured by only one laboratory each, 17 have pure silicon as one side, and only three differ in tin, by up to 10%. The four barriers for electrons all join silicon to alloys with at most 35% germanium, so those in germanium-rich or tin alloys are unchecked, as are junctions of germanium with its tin alloys, the (110) face and the gaps.", "properties": {"barrier for holes": {"bar": "met", "least_change_taken_as_resolved": "0.2 eV"}, "barrier for electrons": {"bar": "missed, with only four measured junctions against the six needed, though those were 0.05 eV off on average", "least_change_taken_as_resolved": "0.2 eV"}}}, "limits": "The atoms are at rest and the interfaces abrupt. Each layer is taken as coherent and uniform, whether or not it could be grown so. This method's gaps are mostly too small, by up to about 0.3 eV in cubic III–V compounds, 0.5 in cubic II–VI ones and 0.9 in ZnO, so it can close a narrow gap that is really open. Against the centre of the top levels in cells of 256 atoms, in r²SCAN without spin–orbit coupling, an alloy's valence edge was mostly within 0.04 eV, but up to 0.12 too low in alloys of very unlike anions, whose highest, partly localised level lay up to 0.18 above it. The small cell also mixes the valleys, so the conduction edge can lie 0.3 eV above the cell's lowest level, and is then uncertain by about 0.1.", "definition": "A barrier is the step in energy that a carrier meets in passing from the first layer into the second, as the mean of the superlattice's two interfaces. For electrons it is the second layer's conduction edge less the first's, and for holes the first layer's valence edge less the second's.", "barriers_eV": {"HSE06": {"electrons": 0.468, "holes": -0.551}, "HSE06 with spin–orbit coupling": {"electrons": 0.468, "holes": -0.627}}, "alignment_as_calculated": "of type II, with electrons in the first layer and holes in the second, whose edges lie 0.29 eV apart", "first_layer": {"material": "Si", "cell": "four atoms", "unstrained_a_by_Vegards_law_A": 5.432, "mean_strain_in_plane_percent": 1.25, "strain_along_growth_axis_percent": -0.97, "mean_tensile_stress_in_plane_GPa": 2.3, "mean_bond_lengths_A": {"Si–Si": 2.364}, "band_gap_eV": {"HSE06": 0.921, "HSE06 with spin–orbit coupling": 0.918}, "HSE06_valleys_above_conduction_edge_eV": {"Δ": [0.21, 0.21, -0.0], "X": [0.35, 0.35, 0.17], "L": [1.13, 1.13, 1.13, 1.13], "Γ": [2.23]}, "r2SCAN_splitting_of_top_two_valence_bands_eV": 0.149, "structure_before_relaxing": {"cell_A": [[3.889, 0.0, 0.0], [0.0, 3.889, 0.0], [0.0, 0.0, 5.369]], "symbols": ["Si", "Si", "Si", "Si"], "positions_A": [[0.0, 0.0, 0.671], [1.945, 0.0, 2.013], [1.945, 1.945, 3.356], [0.0, 1.945, 4.698]]}, "structure_after_relaxing": {"cell_A": [[3.889, 0.0, 0.0], [0.0, 3.889, 0.0], [0.0, 0.0, 5.379]], "symbols": ["Si", "Si", "Si", "Si"], "positions_A": [[-0.0, 0.0, 0.672], [1.945, -0.0, 2.017], [1.945, 1.945, 3.362], [0.0, 1.945, 4.707]]}}, "second_layer": {"material": "Si0.25Ge0.75", "cell": "one special quasirandom structure of 32 atoms", "unstrained_a_by_Vegards_law_A": 5.596, "mean_strain_in_plane_percent": -1.72, "strain_along_growth_axis_percent": 1.05, "mean_tensile_stress_in_plane_GPa": -2.7, "mean_bond_lengths_A": {"Ge–Ge": 2.423, "Si–Ge": 2.385, "Si–Si": 2.35}, "band_gap_eV": {"HSE06": 0.837, "HSE06 with spin–orbit coupling": 0.759}, "HSE06_valleys_above_conduction_edge_eV": {"Δ": [0.0, 0.0, 0.23], "X": [0.14, 0.13, 0.32], "L": [0.25, 0.26, 0.25, 0.27], "Γ": [1.0]}, "splitting_of_top_two_valence_bands_from_its_parents_under_this_strain_eV": 0.104, "small_cells_own_highest_level_above_the_valence_edge_eV": -0.004, "structure_before_relaxing": {"cell_A": [[7.778, 0.0, 0.0], [0.0, 7.778, 0.0], [0.0, 0.0, 11.376]], "symbols": ["Ge", "Ge", "Ge", "Ge", "Si", "Ge", "Ge", "Ge", "Ge", "Ge", "Ge", "Ge", "Si", "Si", "Ge", "Ge", "Ge", "Ge", "Ge", "Si", "Ge", "Ge", "Ge", "Ge", "Ge", "Ge", "Si", "Ge", "Si", "Ge", "Si", "Si"], "positions_A": [[0.0, 0.0, 0.711], [1.945, 0.0, 2.133], [1.945, 1.945, 3.555], [0.0, 1.945, 4.977], [0.0, 0.0, 6.399], [1.945, 0.0, 7.821], [1.945, 1.945, 9.243], [0.0, 1.945, 10.665], [0.0, 3.889, 0.711], [1.945, 3.889, 2.133], [1.945, 5.834, 3.555], [0.0, 5.834, 4.977], [0.0, 3.889, 6.399], [1.945, 3.889, 7.821], [1.945, 5.834, 9.243], [0.0, 5.834, 10.665], [3.889, 0.0, 0.711], [5.834, 0.0, 2.133], [5.834, 1.945, 3.555], [3.889, 1.945, 4.977], [3.889, 0.0, 6.399], [5.834, 0.0, 7.821], [5.834, 1.945, 9.243], [3.889, 1.945, 10.665], [3.889, 3.889, 0.711], [5.834, 3.889, 2.133], [5.834, 5.834, 3.555], [3.889, 5.834, 4.977], [3.889, 3.889, 6.399], [5.834, 3.889, 7.821], [5.834, 5.834, 9.243], [3.889, 5.834, 10.665]]}, "structure_after_relaxing": {"cell_A": [[7.778, 0.0, 0.0], [0.0, 7.778, 0.0], [0.0, 0.0, 11.31]], "symbols": ["Ge", "Ge", "Ge", "Ge", "Si", "Ge", "Ge", "Ge", "Ge", "Ge", "Ge", "Ge", "Si", "Si", "Ge", "Ge", "Ge", "Ge", "Ge", "Si", "Ge", "Ge", "Ge", "Ge", "Ge", "Ge", "Si", "Ge", "Si", "Ge", "Si", "Si"], "positions_A": [[-0.004, -0.004, 0.708], [1.954, -0.002, 2.126], [1.971, 1.949, 3.571], [-0.001, 1.948, 5.007], [-0.009, -0.012, 6.368], [1.926, -0.006, 7.747], [1.942, 1.975, 9.146], [0.0, 1.952, 10.595], [-0.008, 3.894, 0.712], [1.949, 3.893, 2.121], [1.939, 5.831, 3.552], [-0.024, 5.829, 4.977], [0.016, 3.901, 6.389], [1.951, 3.896, 7.726], [1.972, 5.803, 9.165], [-0.022, 5.827, 10.567], [3.895, -0.035, 0.678], [5.826, -0.025, 2.156], [5.808, 1.953, 3.576], [3.89, 1.975, 4.982], [3.896, 0.018, 6.339], [5.851, -0.029, 7.776], [5.836, 1.948, 9.169], [3.889, 1.948, 10.591], [3.898, 3.924, 0.685], [5.831, 3.916, 2.15], [5.837, 5.826, 3.558], [3.912, 5.802, 4.952], [3.872, 3.873, 6.362], [5.826, 3.916, 7.753], [5.808, 5.828, 9.186], [3.911, 5.829, 10.563]]}}, "superlattice_before_relaxing": {"cell_A": [[7.778, 0.0, 0.0], [0.0, 7.778, 0.0], [0.0, 0.0, 33.103]], "symbols": ["Si", "Si", "Si", "Si", "Si", "Si", "Si", "Si", "Si", "Si", "Si", "Si", "Si", "Si", "Si", "Si", "Si", "Si", "Si", "Si", "Si", "Si", "Si", "Si", "Si", "Si", "Si", "Si", "Si", "Si", "Si", "Si", "Si", "Si", "Si", "Si", "Si", "Si", "Si", "Si", "Si", "Si", "Si", "Si", "Si", "Si", "Si", "Si", "Ge", "Ge", "Ge", "Ge", "Si", "Ge", "Ge", "Ge", "Ge", "Ge", "Ge", "Ge", "Si", "Si", "Ge", "Ge", "Ge", "Ge", "Ge", "Si", "Ge", "Ge", "Ge", "Ge", "Ge", "Ge", "Si", "Ge", "Si", "Ge", "Si", "Si", "Ge", "Ge", "Ge", "Ge", "Ge", "Ge", "Ge", "Ge", "Ge", "Ge", "Ge", "Si", "Ge", "Ge", "Si", "Ge"], "positions_A": [[0.0, 0.0, 0.672], [1.945, 0.0, 2.017], [1.945, 1.945, 3.362], [0.0, 1.945, 4.707], [0.0, 0.0, 6.052], [1.945, 0.0, 7.397], [1.945, 1.945, 8.742], [0.0, 1.945, 10.087], [0.0, 0.0, 11.431], [1.945, 0.0, 12.776], [1.945, 1.945, 14.121], [0.0, 1.945, 15.466], [0.0, 3.889, 0.672], [1.945, 3.889, 2.017], [1.945, 5.834, 3.362], [0.0, 5.834, 4.707], [0.0, 3.889, 6.052], [1.945, 3.889, 7.397], [1.945, 5.834, 8.742], [0.0, 5.834, 10.087], [0.0, 3.889, 11.431], [1.945, 3.889, 12.776], [1.945, 5.834, 14.121], [0.0, 5.834, 15.466], [3.889, 0.0, 0.672], [5.834, 0.0, 2.017], [5.834, 1.945, 3.362], [3.889, 1.945, 4.707], [3.889, 0.0, 6.052], [5.834, 0.0, 7.397], [5.834, 1.945, 8.742], [3.889, 1.945, 10.087], [3.889, 0.0, 11.431], [5.834, 0.0, 12.776], [5.834, 1.945, 14.121], [3.889, 1.945, 15.466], [3.889, 3.889, 0.672], [5.834, 3.889, 2.017], [5.834, 5.834, 3.362], [3.889, 5.834, 4.707], [3.889, 3.889, 6.052], [5.834, 3.889, 7.397], [5.834, 5.834, 8.742], [3.889, 5.834, 10.087], [3.889, 3.889, 11.431], [5.834, 3.889, 12.776], [5.834, 5.834, 14.121], [3.889, 5.834, 15.466], [7.774, 7.774, 16.846], [1.954, 7.776, 18.265], [1.971, 1.949, 19.709], [7.778, 1.948, 21.145], [7.77, 7.766, 22.507], [1.926, 7.772, 23.885], [1.942, 1.975, 25.284], [0.0, 1.952, 26.733], [7.77, 3.894, 16.85], [1.949, 3.893, 18.259], [1.939, 5.831, 19.691], [7.754, 5.829, 21.116], [0.016, 3.901, 22.527], [1.951, 3.896, 23.865], [1.972, 5.803, 25.303], [7.756, 5.827, 26.706], [3.895, 7.743, 16.817], [5.826, 7.753, 18.295], [5.808, 1.953, 19.715], [3.89, 1.975, 21.12], [3.896, 0.018, 22.477], [5.851, 7.749, 23.914], [5.836, 1.948, 25.308], [3.889, 1.948, 26.73], [3.898, 3.924, 16.823], [5.831, 3.916, 18.289], [5.837, 5.826, 19.697], [3.912, 5.802, 21.091], [3.872, 3.873, 22.501], [5.826, 3.916, 23.892], [5.808, 5.828, 25.324], [3.911, 5.829, 26.701], [7.774, 7.774, 28.156], [1.954, 7.776, 29.574], [1.971, 1.949, 31.019], [7.778, 1.948, 32.455], [7.77, 3.894, 28.16], [1.949, 3.893, 29.569], [1.939, 5.831, 31.0], [7.754, 5.829, 32.425], [3.895, 7.743, 28.127], [5.826, 7.753, 29.604], [5.808, 1.953, 31.024], [3.89, 1.975, 32.43], [3.898, 3.924, 28.133], [5.831, 3.916, 29.598], [5.837, 5.826, 31.006], [3.912, 5.802, 32.401]]}, "superlattice_after_relaxing": {"cell_A": [[7.778, 0.0, 0.0], [0.0, 7.778, 0.0], [0.0, 0.0, 33.103]], "symbols": ["Si", "Si", "Si", "Si", "Si", "Si", "Si", "Si", "Si", "Si", "Si", "Si", "Si", "Si", "Si", "Si", "Si", "Si", "Si", "Si", "Si", "Si", "Si", "Si", "Si", "Si", "Si", "Si", "Si", "Si", "Si", "Si", "Si", "Si", "Si", "Si", "Si", "Si", "Si", "Si", "Si", "Si", "Si", "Si", "Si", "Si", "Si", "Si", "Ge", "Ge", "Ge", "Ge", "Si", "Ge", "Ge", "Ge", "Ge", "Ge", "Ge", "Ge", "Si", "Si", "Ge", "Ge", "Ge", "Ge", "Ge", "Si", "Ge", "Ge", "Ge", "Ge", "Ge", "Ge", "Si", "Ge", "Si", "Ge", "Si", "Si", "Ge", "Ge", "Ge", "Ge", "Ge", "Ge", "Ge", "Ge", "Ge", "Ge", "Ge", "Si", "Ge", "Ge", "Si", "Ge"], "positions_A": [[-0.004, -0.001, 0.708], [1.948, -0.001, 2.031], [1.944, 1.945, 3.374], [0.003, 1.944, 4.721], [0.001, -0.002, 6.058], [1.944, -0.001, 7.402], [1.944, 1.945, 8.741], [0.0, 1.945, 10.083], [0.001, 0.001, 11.424], [1.945, 0.002, 12.767], [1.946, 1.942, 14.116], [-0.008, 1.941, 15.441], [-0.005, 3.889, 0.705], [1.948, 3.889, 2.029], [1.949, 5.833, 3.373], [0.0, 5.833, 4.712], [0.001, 3.891, 6.058], [1.944, 3.89, 7.401], [1.944, 5.833, 8.743], [0.001, 5.833, 10.084], [0.001, 3.888, 11.425], [1.944, 3.888, 12.771], [1.943, 5.836, 14.109], [-0.001, 5.839, 15.447], [3.893, 0.022, 0.691], [5.83, 0.007, 2.04], [5.834, 1.945, 3.387], [3.886, 1.945, 4.721], [3.888, -0.0, 6.061], [5.834, -0.0, 7.401], [5.834, 1.945, 8.742], [3.889, 1.945, 10.083], [3.888, -0.0, 11.423], [5.833, -0.001, 12.761], [5.833, 1.943, 14.101], [3.897, 1.944, 15.446], [3.894, 3.867, 0.688], [5.83, 3.882, 2.039], [5.829, 5.833, 3.374], [3.889, 5.833, 4.721], [3.888, 3.889, 6.061], [5.834, 3.889, 7.4], [5.834, 5.833, 8.743], [3.888, 5.833, 10.083], [3.888, 3.889, 11.426], [5.834, 3.891, 12.764], [5.835, 5.836, 14.107], [3.89, 5.836, 15.44], [7.77, 7.783, 16.839], [1.948, 7.789, 18.267], [1.964, 1.951, 19.72], [7.776, 1.95, 21.156], [7.769, 7.762, 22.506], [1.926, 7.771, 23.883], [1.941, 1.977, 25.281], [0.001, 1.956, 26.735], [7.773, 3.885, 16.82], [1.941, 3.881, 18.255], [1.938, 5.83, 19.676], [7.756, 5.828, 21.109], [0.016, 3.905, 22.528], [1.951, 3.896, 23.861], [1.972, 5.801, 25.3], [7.756, 5.822, 26.705], [3.898, 7.777, 16.831], [5.83, 7.759, 18.302], [5.814, 1.958, 19.718], [3.892, 1.977, 21.118], [3.898, 0.016, 22.472], [5.851, 7.747, 23.914], [5.837, 1.949, 25.306], [3.888, 1.949, 26.726], [3.895, 3.891, 16.825], [5.838, 3.911, 18.278], [5.84, 5.823, 19.688], [3.911, 5.8, 21.081], [3.872, 3.874, 22.497], [5.825, 3.917, 23.889], [5.809, 5.826, 25.323], [3.911, 5.828, 26.696], [7.776, 7.772, 28.149], [1.955, 7.77, 29.569], [1.98, 1.943, 31.01], [7.78, 1.943, 32.426], [7.769, 3.895, 28.172], [1.957, 3.897, 29.575], [1.945, 5.835, 31.011], [7.748, 5.835, 32.42], [3.892, 7.74, 28.117], [5.824, 7.75, 29.589], [5.799, 1.94, 31.017], [3.889, 1.942, 32.438], [3.899, 3.926, 28.13], [5.822, 3.917, 29.607], [5.831, 5.838, 31.005], [3.918, 5.836, 32.421]]}, "run_times": ["r²SCAN+rVV10 relaxation of a strained layer in VASP, 2 runs (4 to 32 atoms): 110 to 4,121 s each on 16 vCPUs (AMD EPYC).", "r²SCAN and HSE06 levels of a strained layer in VASP, 2 runs (4 to 32 atoms): 21 to 3,093 s each on 16 vCPUs (AMD EPYC).", "r²SCAN levels of a strained layer, without and with spin–orbit coupling, in VASP, 2 runs (4 to 32 atoms): 26 to 936 s each on 16 vCPUs (AMD EPYC).", "r²SCAN relaxation of the superlattice in VASP (96 atoms): 715 s on 60 vCPUs (AMD EPYC)."]}